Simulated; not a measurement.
{"formula": "Hf2FePdBi2", "space_group": "I-42d", "property": "relaxed structure and formation energy", "method": {"name": "r²SCAN", "program": "dft", "known_error": "On compounds other than oxides and halides in our tests, it missed measured formation enthalpies by 0.06 eV per atom and volumes by 1.6% on average. Its competing phases and elements may have used any of our builds. Put on one zero, their energies agreed within 0.13 meV per atom in nine of ten, but about one magnetic run in fifty ended in another state."}, "notes": ["A learned potential took the relaxation's first steps, and DFT finished it. No distortion of lower symmetry was looked for, except any that an order of spins or orbitals brings, so the crystal may be unstable against one.", "The values with spin–orbit coupling rest on a further run, with no atom moved. All the others leave it out. In our tests on four compounds of Pb, formation energies lay 0.12 eV per atom below measured enthalpies on average without the coupling, and 0.03 below with it.", "The hull is built from a list of measured and predicted phases of these elements, in the same method. Most of those were relaxed by a learned potential and then loosely by DFT, which in a few left the potential's cell as it was.", "In our tests the cohesive energies of 22 transition metals missed by 0.4 eV per atom on average, and a compound carries its elements' errors in proportion.", "Without spin–orbit coupling, which lowers free atoms of Tl, Pb, Bi and Po, the cohesive energy is too high.", "Our list of phases has no other structure of this formula, so none was compared.", "r²SCAN puts the magnetic metals Cr, Fe and Co too low in energy beside many of their compounds, so one that has been made can seem unstable, most of all where that element is among its competing phases. In our tests, the formation energies of CoSb, Co₂P, Zr₂Co, HfCo₂, FeGe, FeSi and Cr₃Si lay about 0.1 to 0.2 eV per atom above measured ones, but those of Pt's alloys with Cr or Fe (CrPt₃, FePt, FePt₃ and Fe₃Pt) lay about as far below."], "caution": "Some of these results are doubtful; see the notes after them.", "structure": {"cell": {"a": 6.327, "c": 12.523}, "sites": [["Hf", "8d", 0.2377, 0.25, 0.125], ["Fe", "4a", 0, 0, 0], ["Pd", "4b", 0, 0, 0.5], ["Bi", "8d", 0.7638, 0.25, 0.125]], "relaxed_in": "r²SCAN", "before_relaxation": {"source": "a calculated one from the Open Quantum Materials Database", "space_group": "I-42d", "cell": {"a": 6.364, "c": 12.581}, "sites": [["Hf", "8d", 0.237, 0.25, 0.125], ["Fe", "4a", 0, 0, 0], ["Pd", "4b", 0, 0, 0.5], ["Bi", "8d", 0.763, 0.25, 0.125]]}}, "values": {"formation_energy_eV_per_atom": -0.294, "energy_above_hull_meV_per_atom": 69, "cohesive_energy_eV_per_atom": 4.64, "band_gap_eV": 0.73, "gap_is_direct": true, "least_direct_gap_eV": 0.73, "density_g_per_cm3": 12.42, "volume_Å3_per_atom": 20.89, "magnetic_order": "none", "formation_energy_with_spin_orbit_eV_per_atom": -0.247, "band_gap_with_spin_orbit_eV": 0.79, "least_direct_gap_with_spin_orbit_eV": 0.79, "dimensions_of_bonding": 3, "is_polar": false, "nearest_neighbours_Å": {"Fe–Bi": 2.68, "Hf–Fe": 2.69, "Hf–Pd": 2.78}, "neighbours": {"Hf": "2 Fe at 2.69 Å, 2 Pd at 2.78 Å and 6 Bi at 3.00 to 3.33 Å", "Fe": "4 Bi at 2.68 Å and 4 Hf at 2.69 Å", "Pd": "4 Hf at 2.78 Å and 4 Bi at 2.78 Å", "Bi": "2 Fe at 2.68 Å, 2 Pd at 2.78 Å and 6 Hf at 3.00 to 3.33 Å"}, "lowest_mixture_of_other_formulas": [{"formula": "Hf3Pd4Bi4", "space_group": "I-42m", "share_of_atoms": 0.458, "formation_energy_eV_per_atom": -0.51, "structure_is_from": "our own calculations"}, {"formula": "Hf8Bi9", "space_group": "P4/nmm", "share_of_atoms": 0.266, "formation_energy_eV_per_atom": -0.245, "structure_is_by_analogy": true}, {"formula": "HfFe2", "space_group": "Fd-3m", "share_of_atoms": 0.25, "formation_energy_eV_per_atom": -0.256, "structure_is_from": "the Materials Project"}, {"formula": "Bi", "share_of_atoms": 0.026}], "energy_above_that_mixture_meV_per_atom": 69}, "notes_on_the_results": {"notes": ["The formation energy is relative to hcp Hf, ferromagnetic bcc Fe, fcc Pd (ferromagnetic in r²SCAN, unlike the real metal; the moments lower that metal by about 10 meV per Pd atom) and rhombohedral Bi.", "No moments survive from a start with parallel spins.", "The band gap is direct, at Γ.", "Spin–orbit coupling changes the gap by at most a third, and on average narrows the direct gaps by under a third of the least one, so the bands are taken not to be inverted by it.", "Spin–orbit coupling narrows the gap in r²SCAN little, if at all. In our tests on such compounds of Pb, Bi or Po, that gap was typically 20 to 30% narrower than HSE06's, which may itself be too wide."]}, "run_times": {"relaxation_and_ground_state": ["The learned potential PET-OMat, first guess at the structure, which DFT may not use (12 atoms): 9 s on 4 vCPUs (Intel Xeon).", "r²SCAN single point, 4 runs (12 atoms): from 15 s (75 k-points) to 27 s (36 k-points, spin-polarised) on 4 vCPUs (AMD EPYC), summing to 86 s.", "r²SCAN relaxation (12 atoms, 75 k-points, 5 steps): 28 s on 4 vCPUs (AMD EPYC).", "r²SCAN single point with band energies, 2 runs (12 atoms, 5×5×5 k-mesh): 20 s (bands at 3 k-points) and 43 s (bands at 61 k-points) on 4 vCPUs (AMD EPYC).", "r²SCAN+SOC single point with band energies, 2 runs (12 atoms, 75 k-points): 21 s (bands at 9 k-points) and 28 s (with a search for the band edges over many further k-points) on 16 vCPUs (AMD EPYC).", "Together these used 25 vCPU-minutes."]}}